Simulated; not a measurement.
{"material": "YC₂ on ZnS(110)", "family": "metallic compounds on III–V and II–VI semiconductors", "design": {"semiconductor": "ZnS", "face": "(110)", "contact": "YC2"}, "name": "YC₂ on ZnS(110)", "semiconductor": "ZnS", "semiconductor_face": "(110)", "contact": "YC2", "contact_structure": "relaxed from COD 1532420", "contact_space_group": "I4/mmm", "spin": "none, so any magnetic order is left out", "terminating_element": null, "segregated_element": null, "method": "Periodic cells of alternating semiconductor and contact, each with two interfaces and its own orientation of the contact, which takes the strain. The learned potential PET-MAD chose each cell's endings and arrangement. Our DFT code then relaxed all but the semiconductor's middle in r²SCAN (PAW, 480 eV). A barrier joins r²SCAN's Fermi level to the bulk's HSE06 band edges through the electrostatic potential in that middle, with spin–orbit coupling in the valence edge. It and the interface energy are means of the cell's two interfaces. The interface energy is against the bulk semiconductor and the strained contact, whose strain energy is the learned potential's, at the chemical potentials given, which are in the middle of any range that is left free, and against the pure element for any added atoms. That with no reservoir has each cell at the potentials that favour it least, of those that the two crystals allow. A relaxation has settled once its forces are under 0.12 eV/Å and the next step promises under 0.03 eV, or once they are under 0.35 eV/Å and two steps have gained under 0.03 eV.", "check_against_measurements": {"summary": "This method failed its comparison with measurements on such contacts. Against 47 published barriers of cleanly laid contacts on III–V crystals, nearly all pure metals and two on an antimony-covered face, it was 0.30 eV off (root mean square), and 0.19 eV too low on average. The difference between two contacts on one crystal was 0.22 eV off, which is worse than the 0.17 eV of predicting none, though the difference between two semiconductors under one metal did beat that. These compounds, the ordered alloys and interface energies are unchecked. So these values are this method's, and aren't known to be a real contact's.", "properties": {}}, "notes": ["every interface is clean and at 0 K; the search lets the outer 3 to 4 Å of each crystal mix, which for a reactive metal can take up most or all of the contact, as that may be only 11 Å thick", "the search is short and can miss the lowest arrangement, and the barriers have no image lowering or band bending", "the k-mesh is shifted to leave out the zone's centre, so states at a band's very edge aren't sampled; a negative barrier means that the Fermi level lies in the band, and its size is rough", "VASP supplied the band edges' small steps from the k-mesh to the true extrema, and the spin–orbit shift", "the comparison with measurements above has no II–VI crystal; in a separate one, electron barriers on ZnS, ZnTe and CdTe were nearly 0.4 eV too low"], "caution": "Some of these results are doubtful; see the notes after them.", "electron_barrier_eV": 1.14, "hole_barrier_eV": 2.22, "hse06_band_gap_eV": 3.36, "interface_energy_J_per_m2": -1.75, "interface_energy_with_no_reservoir_J_per_m2": -0.33, "values_are": "means over the cells", "cells_without_a_result": 0, "barrier_standard_error_eV": 0.14, "barrier_standard_error_is": "from the 0.14 eV by which such a contact's cells usually scatter", "chemical_potentials_against_the_elements_eV": {"Zn": -0.98, "S": -0.98, "Y": -0.67, "C": -0.34}, "cells": [{"contact_face": "(101)", "contact_strains_percent": [5.9, -2.3], "area_angstrom2": 41.1, "formula": "C24S28Y17Zn24", "electron_barrier_eV": 1.14, "hole_barrier_eV": 2.22, "interface_energy_J_per_m2": -1.75, "rough_electron_barriers_at_the_semiconductors_upper_and_lower_faces_from_the_field_in_its_middle_eV": [1.24, 1.04], "depth_of_the_deepest_atom_whose_bonding_differs_from_the_bulks_angstrom": 3.6, "k_mesh": [4, 4, 1], "largest_force_eV_per_angstrom": 0.099, "relaxation_settled": true, "thickest_mixed_layer_angstrom": 2.4, "contact_atoms": 41, "contact_atoms_over_3.6_angstrom_from_the_semiconductors": 26, "structure_from_the_learned_potential": {"lattice_angstrom": [[3.81, 5.388, 0.0], [-3.81, 5.388, 0.0], [-1.923, 0.887, 41.005]], "species": ["Y", "Y", "Y", "C", "C", "C", "C", "C", "C", "Y", "Y", "Y", "S", "S", "S", "Zn", "Zn", "Y", "S", "S", "Zn", "S", "Zn", "Zn", "S", "S", "S", "Zn", "Zn", "S", "S", "Zn", "Zn", "S", "S", "Zn", "Zn", "S", "S", "Zn", "Zn", "S", "S", "Zn", "Zn", "S", "S", "Zn", "Zn", "S", "S", "Zn", "Zn", "S", "Zn", "Zn", "S", "Zn", "S", "S", "Y", "Zn", "S", "Zn", "S", "S", "Y", "Y", "Y", "C", "C", "C", "C", "C", "C", "Y", "Y", "Y", "C", "C", "C", "C", "C", "C", "Y", "Y", "Y", "C", "C", "C", "C", "C", "C"], "cartesian_positions_angstrom": [[-2.578, 4.835, -17.519], [1.14, 6.609, -17.496], [1.12, 3.044, -17.487], [-0.545, 8.429, -16.334], [-0.539, 1.244, -16.31], [-0.453, 4.83, -16.198], [0.645, 8.441, -15.816], [0.643, 1.224, -15.763], [0.698, 4.827, -15.566], [2.891, 4.839, -14.561], [-1.112, 6.619, -14.541], [-1.127, 3.032, -14.523], [0.31, 8.311, -13.008], [0.236, 1.37, -12.779], [-0.432, 4.862, -12.486], [-2.347, 5.417, -11.224], [0.353, 8.386, -10.717], [0.0, 3.141, -10.523], [-1.57, 7.322, -9.817], [1.975, 6.861, -9.628], [-0.206, 10.509, -9.452], [-0.003, 4.08, -7.83], [1.932, 8.086, -7.588], [-1.911, 8.126, -7.572], [0.012, 9.444, -7.449], [-1.888, 6.731, -5.739], [1.885, 6.732, -5.72], [-3.812, 5.451, -5.62], [0.001, 5.344, -5.781], [0.0, 9.429, -3.81], [0.0, 4.041, -3.81], [1.905, 2.694, -3.81], [1.905, 8.082, -3.81], [-1.905, 6.735, -1.905], [1.905, 6.735, -1.905], [0.0, 0.0, -1.905], [0.0, 5.388, -1.905], [0.0, 9.429, 0.0], [0.0, 4.041, 0.0], [-1.905, 8.082, 0.0], [-1.905, 2.694, 0.0], [-1.905, 6.735, 1.905], [1.905, 6.735, 1.905], [-3.81, 5.388, 1.905], [0.0, 5.388, 1.905], [0.0, 9.429, 3.81], [0.0, 4.041, 3.81], [1.905, 2.694, 3.81], [-1.905, 2.694, 3.81], [-1.894, 6.772, 5.742], [1.902, 6.68, 5.678], [-3.774, 5.408, 5.669], [-0.03, 5.361, 5.769], [0.084, 9.411, 7.534], [1.894, 2.822, 7.574], [1.96, 8.008, 7.542], [-0.056, 4.105, 7.794], [-3.547, 5.38, 9.384], [2.095, 6.636, 9.479], [-1.979, 7.137, 9.654], [-0.248, 3.337, 10.566], [0.119, 7.068, 10.691], [0.916, 9.269, 11.054], [-0.775, 9.519, 12.51], [-0.306, 5.716, 12.58], [-0.436, 1.922, 12.803], [-1.651, 3.909, 14.293], [-1.856, 7.503, 14.382], [1.864, 5.748, 14.474], [0.311, 7.586, 15.454], [-3.51, 5.661, 15.479], [0.329, 3.909, 15.519], [-2.35, 5.68, 16.067], [1.446, 7.582, 16.115], [1.46, 3.896, 16.187], [-0.204, 9.302, 17.317], [-0.217, 2.125, 17.315], [-0.209, 5.721, 17.32], [-1.872, 3.934, 18.595], [-1.882, 7.498, 18.591], [1.936, 5.73, 18.598], [-0.716, 3.926, 19.167], [-0.729, 7.51, 19.167], [3.087, 5.716, 19.178], [1.419, 3.919, 20.411], [1.415, 7.518, 20.411], [-2.378, 5.715, 20.412], [-0.252, 9.3, 21.634], [-0.25, 2.146, 21.639], [-0.223, 5.717, 21.676], [-2.915, 3.923, 22.222], [0.899, 2.127, 22.224], [0.931, 5.718, 22.254]]}, "structure_relaxed_in_r2scan": {"lattice_angstrom": [[3.81, 5.388, 0.0], [-3.81, 5.388, 0.0], [-1.933, 0.854, 40.957]], "species": ["Y", "Y", "Y", "C", "C", "C", "C", "C", "C", "Y", "Y", "Y", "S", "S", "S", "Zn", "Zn", "Y", "S", "S", "Zn", "S", "Zn", "Zn", "S", "S", "S", "Zn", "Zn", "S", "S", "Zn", "Zn", "S", "S", "Zn", "Zn", "S", "S", "Zn", "Zn", "S", "S", "Zn", "Zn", "S", "S", "Zn", "Zn", "S", "S", "Zn", "Zn", "S", "Zn", "Zn", "S", "Zn", "S", "S", "Y", "Zn", "S", "Zn", "S", "S", "Y", "Y", "Y", "C", "C", "C", "C", "C", "C", "Y", "Y", "Y", "C", "C", "C", "C", "C", "C", "Y", "Y", "Y", "C", "C", "C", "C", "C", "C"], "cartesian_positions_angstrom": [[-2.556, 4.858, -17.527], [1.13, 6.624, -17.482], [1.113, 3.06, -17.467], [-0.537, 8.409, -16.369], [-0.535, 1.296, -16.344], [-0.45, 4.84, -16.22], [0.641, 8.466, -15.814], [0.654, 1.226, -15.794], [0.725, 4.848, -15.612], [2.905, 4.868, -14.642], [-1.142, 6.619, -14.584], [-1.152, 3.05, -14.577], [0.235, 8.319, -12.919], [0.172, 1.382, -12.752], [-0.506, 4.848, -12.483], [-2.715, 4.902, -11.716], [0.223, 8.052, -10.606], [-0.016, 3.118, -10.531], [-1.71, 7.163, -9.678], [2.019, 6.783, -9.59], [0.122, 10.484, -9.505], [-0.004, 4.084, -7.788], [1.97, 8.041, -7.582], [-1.882, 8.171, -7.584], [0.073, 9.452, -7.451], [-1.872, 6.763, -5.726], [1.9, 6.712, -5.695], [-3.777, 5.459, -5.63], [-0.006, 5.347, -5.788], [0.0, 9.429, -3.81], [0.0, 4.041, -3.81], [1.905, 2.694, -3.81], [1.905, 8.082, -3.81], [-1.905, 6.735, -1.905], [1.905, 6.735, -1.905], [0.0, 0.0, -1.905], [0.0, 5.388, -1.905], [0.0, 9.429, 0.0], [0.0, 4.041, 0.0], [-1.905, 8.082, 0.0], [-1.905, 2.694, 0.0], [-1.905, 6.735, 1.905], [1.905, 6.735, 1.905], [-3.81, 5.388, 1.905], [0.0, 5.388, 1.905], [0.0, 9.429, 3.81], [0.0, 4.041, 3.81], [1.905, 2.694, 3.81], [-1.905, 2.694, 3.81], [-1.888, 6.78, 5.739], [1.914, 6.69, 5.676], [-3.766, 5.407, 5.688], [-0.021, 5.367, 5.786], [0.102, 9.419, 7.549], [1.9, 2.832, 7.591], [1.987, 8.009, 7.565], [-0.037, 4.118, 7.782], [-3.518, 5.394, 9.411], [2.137, 6.67, 9.494], [-1.95, 7.149, 9.653], [-0.165, 3.403, 10.662], [0.154, 7.085, 10.702], [0.941, 9.295, 11.103], [-0.906, 9.457, 12.36], [-0.318, 5.705, 12.545], [-0.455, 1.902, 12.787], [-1.73, 3.877, 14.286], [-1.865, 7.459, 14.354], [1.878, 5.724, 14.445], [0.291, 7.522, 15.42], [-3.526, 5.664, 15.456], [0.281, 3.887, 15.501], [-2.367, 5.66, 16.065], [1.429, 7.549, 16.095], [1.439, 3.876, 16.114], [-0.226, 9.269, 17.266], [-0.238, 2.099, 17.259], [-0.232, 5.72, 17.254], [-1.896, 3.912, 18.534], [-1.904, 7.504, 18.547], [1.923, 5.69, 18.562], [-0.747, 3.912, 19.117], [-0.751, 7.496, 19.127], [3.074, 5.695, 19.136], [1.388, 3.904, 20.387], [1.399, 7.504, 20.371], [-2.357, 5.708, 20.363], [-0.255, 9.281, 21.578], [-0.251, 2.124, 21.581], [-0.211, 5.704, 21.624], [-2.916, 3.922, 22.159], [0.9, 2.1, 22.163], [0.94, 5.707, 22.21]]}}], "notes_on_the_results": {"notes": ["in cell 1 the two interfaces together are rich in the semiconductor's anions, as the search could choose among a face's endings and add atoms; a real contact with fewer to draw on could have another barrier", "in its cell the two crystals have mixed, so the interface isn't abrupt: the barrier there is that of the mixed layer found, and not of the contact's own crystal and face, and the interface energy includes the heat of that reaction, as far as this thin cell and short search let it go", "the search could add or remove atoms at the chemical potentials given, as if from a reservoir, and the interface energy includes what that gained; had the two crystals been their only source, with pure elements left over, the same cells would give −0.33 J/m², or less if those elements reacted in turn", "the calculated gap is 0.2 to 0.4 eV narrower than the measured one"]}, "run_times": ["structure search with the learned potential PET-MAD, 8 runs (90 to 241 atoms): 397 to 1,163 s each on 16 vCPUs (AMD EPYC, Intel Xeon).", "r²SCAN relaxation in our DFT code (93 atoms): 79 s on 16 vCPUs (AMD EPYC).", "r²SCAN single point in our DFT code (93 atoms): 113 s on 16 vCPUs (AMD EPYC)."]}